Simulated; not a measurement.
{"formula": "Cr5RuRh6", "space_group": "Immm", "property": "relaxed structure and formation energy", "method": {"name": "r²SCAN", "program": "dft", "known_error": "On magnetic metals in our tests, it missed measured formation enthalpies by 0.08 eV per atom and volumes by 2% on average. Its competing phases and elements may have used any of our builds. Put on one zero, their energies agreed within 0.13 meV per atom in nine of ten, but about one magnetic run in fifty ended in another state."}, "notes": ["A learned potential took the relaxation's first steps, and DFT finished it. No distortion of lower symmetry was looked for, except any that an order of spins or orbitals brings, so the crystal may be unstable against one.", "In our tests the cohesive energies of 22 transition metals missed by 0.4 eV per atom on average, and a compound carries its elements' errors in proportion.", "The states at the Fermi level are averaged over about 0.1 eV.", "A label such as Cr1 counts that element's sites, in the structure's order.", "The formation energy is relative to antiferromagnetic bcc Cr, hcp Ru and fcc Rh.", "Our list of phases has no other structure of this formula, so none was compared.", "r²SCAN puts the magnetic metals Cr, Fe and Co too low in energy beside many of their compounds, so one that has been made can seem unstable, most of all where that element is among its competing phases. In our tests, the formation energies of CoSb, Co₂P, Zr₂Co, HfCo₂, FeGe, FeSi and Cr₃Si lay about 0.1 to 0.2 eV per atom above measured ones, but those of Pt's alloys with Cr or Fe (CrPt₃, FePt, FePt₃ and Fe₃Pt) lay about as far below.", "The calculation leaves out spin–orbit coupling, which is strong on Ru, and can change or remove the moments, and with them the order and any gap.", "r²SCAN can give a metal moments that are too large, or that the real one lacks, and can choose the wrong order.", "r²SCAN's large moments on Cr made several metals' volumes over 5% too large in our tests."], "structure": {"cell": {"a": 3.816, "b": 7.455, "c": 11.449}, "sites": [["Cr", "2a", 0, 0, 0], ["Cr", "4i", 0, 0, 0.3377], ["Cr", "4j", 0.5, 0, 0.1673], ["Ru", "2d", 0.5, 0, 0.5], ["Rh", "4h", 0, 0.2522, 0.5], ["Rh", "8l", 0, 0.2488, 0.1668]], "relaxed_in": "r²SCAN", "before_relaxation": {"source": "a calculated one from the Alexandria database", "space_group": "Immm", "cell": {"a": 3.781, "b": 7.476, "c": 11.377}, "sites": [["Cr", "2a", 0, 0, 0], ["Cr", "4i", 0, 0, 0.336], ["Cr", "4j", 0.5, 0, 0.1665], ["Ru", "2d", 0.5, 0, 0.5], ["Rh", "4h", 0, 0.2551, 0.5], ["Rh", "8l", 0, 0.2474, 0.1675]]}}, "values": {"formation_energy_eV_per_atom": -0.136, "energy_above_hull_meV_per_atom": 10, "cohesive_energy_eV_per_atom": 4.83, "band_gap_eV": 0.0, "states_at_fermi_level_per_eV_per_atom": 0.91, "unenhanced_sommerfeld_coefficient_mJ_per_K2_per_mol_of_atoms": 2.14, "density_g_per_cm3": 9.98, "volume_Å3_per_atom": 13.57, "magnetic_order": "antiferromagnetic", "kind_of_order_is_decided_in_this_method": true, "net_moment_μB_per_formula_unit": 0.0, "dimensions_of_bonding": 3, "is_polar": false, "nearest_neighbours_Å": {"Cr–Rh": 2.64, "Cr–Ru": 2.66}, "neighbours": {"Cr1": "8 Rh at 2.66 Å and 4 Cr at 2.70 Å [cuboctahedron]", "Cr2": "8 Rh (2 at 2.64, 4 at 2.67 and 2 at 2.70 Å), 2 Ru at 2.66 Å and 2 Cr at 2.73 Å [cuboctahedron]", "Cr3": "8 Rh (6 at 2.66 and 2 at 2.67 Å) and 4 Cr (2 at 2.70 and 2 at 2.73 Å) [cuboctahedron]", "Ru": "4 Cr at 2.66 Å and 8 Rh (4 at 2.67 and 4 at 2.68 Å) [cuboctahedron]", "Rh1": "6 Cr (2 at 2.64 and 4 at 2.66 Å), 2 Ru at 2.68 Å and 4 Rh at 2.70 Å [cuboctahedron]", "Rh2": "7 Cr (3 at 2.66, 3 at 2.67 and 1 at 2.70 Å), 1 Ru at 2.67 Å and 4 Rh at 2.70 Å [cuboctahedron]"}, "shortest_distances_of_other_pairs_Å": {"Ru–Ru": 3.82}, "lowest_mixture_of_other_formulas": [{"formula": "CrRh", "space_group": "Pmma", "share_of_atoms": 0.75, "formation_energy_eV_per_atom": -0.159, "structure_is_by_analogy": true}, {"formula": "CrRh3", "space_group": "Pm-3m", "share_of_atoms": 0.167, "formation_energy_eV_per_atom": -0.155, "structure_is_from": "the Materials Project"}, {"formula": "Ru", "share_of_atoms": 0.083}], "energy_above_that_mixture_meV_per_atom": 10}, "notes_on_the_results": {"notes": ["The hull is built from a list of measured and predicted phases of these elements, in the same method. Most of those were relaxed by a learned potential and then loosely by DFT, which in a few left the potential's cell as it was. Where a further search of such a phase's structure and magnetic order ended lower and lowers the hull, that result counts."]}, "run_times": {"relaxation_and_ground_state": ["The learned potential PET-OMat, first guess at the structure, which DFT may not use (12 atoms): 8 s on 4 vCPUs (AMD EPYC).", "r²SCAN single point (12 atoms, 72 k-points, spin-polarised): 35 s on 4 vCPUs (AMD EPYC).", "r²SCAN relaxation, 4 runs (spin-polarised): from 25 s (12 atoms, 288 k-points, 6 steps) to 60 s (24 atoms, 135 k-points, 7 steps) on 16 vCPUs (AMD EPYC), summing to 3.0 min.", "r²SCAN single point (12 atoms, 300 k-points, light settings): 17 s on 4 vCPUs (AMD EPYC).", "r²SCAN single point, 44 runs (spin-polarised): from 8 s (12 atoms, 300 k-points, light settings) to 84 s (24 atoms, 180 k-points, light settings) on 16 vCPUs (AMD EPYC), summing to 17 min.", "r²SCAN single point with band energies (24 atoms, 270 k-points, bands at 120 k-points, spin-polarised): 79 s on 16 vCPUs (AMD EPYC).", "Together these used 5.7 vCPU-hours."]}}